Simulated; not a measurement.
{"formula": "Sr2IrNbO6", "space_group": "C2/m", "property": "band gap", "method": {"name": "HSE06, without phonons or spin–orbit coupling, but for the values that name the coupling", "program": "dft", "known_error": "We have no test on such crystals, and in our tests on nine compounds of Pd, Pt or Ir without moments, none an oxide, fluoride or chloride, HSE06 missed the measured gap by 0.3 eV on average, either way."}, "notes": ["If this gap lies between the filled and the empty d levels of Ir, excitations within that shell can absorb light far below it.", "The change that spin–orbit coupling makes to the gap is from HSE06 made self-consistent with it.", "Coordinates of k are in the reciprocal axes of the conventional cell."], "values": {"band_gap_eV": 2.73, "gap_type": "indirect, but nearly direct", "valence_top_at": "zone-boundary point k = (0.5, 0.5, −0.5)", "conduction_bottom_at": "Γ", "least_direct_gap_eV": 2.76, "least_direct_gap_at": "zone-boundary point k = (0.5, 0.5, −0.5)", "band_gap_with_spin_orbit_eV": 2.55, "gap_type_with_spin_orbit": "indirect", "least_direct_gap_with_spin_orbit_eV": 2.62}, "structure": {"cell": {"a": 9.752, "b": 5.603, "c": 5.676, "beta": 125.58}, "sites": [["Sr", "4i", 0.2512, 0, 0.7482], ["Ir", "2a", 0, 0, 0], ["Nb", "2d", 0, 0.5, 0.5], ["O", "4i", 0.2538, 0, 0.1992], ["O", "8j", 0.0286, 0.2524, 0.2833]], "relaxed_in": "r²SCAN", "starting_structure": "a calculated one, made by putting other elements into a structure from the Materials Project or the Crystallography Open Database and relaxing it with the learned potential PET-OMat"}, "ground_state": {"method": "r²SCAN", "program": "dft", "energy_above_hull_meV_per_atom": 4, "band_gap_eV": 1.59, "band_gap_with_spin_orbit_eV": 1.45, "magnetic_order": "none"}, "run_times": {"this_property": ["HSE06 single point with band energies, 2 runs (10 atoms): 10 s (3×3×3 k-mesh, bands at 1 k-point) and 15 s (4×4×4 k-mesh, bands at 4 k-points) on 16 vCPUs (AMD EPYC).", "HSE06+SOC single point with band energies (10 atoms, 3×3×3 k-mesh, bands at 1 k-point): 49 s on 16 vCPUs (AMD EPYC).", "Together these used 20 vCPU-minutes."]}}